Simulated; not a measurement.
{"formula": "Rb3Re2OBr10", "space_group": "I4/mmm", "property": "effective masses", "method": {"name": "r²SCAN+rVV10 without spin–orbit coupling or phonons, as the bare bands' conductivity masses, averaged over each edge's carriers at 300 K", "program": "The DFT code and BoltzTraP2 26.3.1"}, "notes": ["A carrier's mass is the harmonic mean over directions.", "The distance to the next band is the least at one k-point, among the states within 0.1 eV of the edge.", "The masses are averaged over magnetic domains.", "Spin–orbit coupling on its heavy atoms can change the masses markedly.", "The moments are held in their order, which a real crystal may have lost at 300 K. Another order, even of nearly the same energy, can halve or double a heavy mass.", "The remaining notes are on the crystal's structure and ground state.", "Without a U, the gap in r²SCAN+rVV10 of a compound with moments on an open d shell can be several times too narrow.", "The magnetic orders were compared without spin–orbit coupling, which is strong on Re, and can change which is lowest.", "r²SCAN+rVV10 can choose the wrong magnetic order, or give one to a crystal that really has none."], "caution": "Some of these results are doubtful; see the notes after them.", "structure": {"cell": {"a": 7.527, "c": 17.699}, "sites": [["Rb", "2a", 0, 0, 0], ["Rb", "4d", 0, 0.5, 0.25], ["Re", "4e", 0, 0, 0.3959], ["O", "2b", 0, 0, 0.5], ["Br", "4e", 0, 0, 0.2519], ["Br", "16m", 0.2355, 0.2355, 0.3893]], "relaxed_in": "r²SCAN+rVV10", "starting_structure": "a calculated one, made by putting other elements into a structure from the Materials Project or the Crystallography Open Database and relaxing it with the learned potential PET-OMat"}, "values": {"electron_mass_mₑ": 16, "electron_masses_by_direction_mₑ": {"in the ab plane": 16, "along c": 17}, "electron_density_of_states_mass_mₑ": 6.1, "effective_density_of_conduction_states_at_300_K_per_cm3": 3.8e+20, "distance_to_the_next_conduction_band_of_its_spin_eV": 0.44, "hole_mass_mₑ": 9.8, "hole_masses_by_direction_mₑ": {"in the ab plane": 13, "along c": 6.8}, "hole_density_of_states_mass_mₑ": 5.5, "effective_density_of_valence_states_at_300_K_per_cm3": 3.2e+20, "distance_to_the_next_valence_band_of_its_spin_eV": 0.16}, "ground_state": {"method": "r²SCAN+rVV10", "program": "dft", "energy_above_hull_meV_per_atom": 58, "magnetic_order": "antiferromagnetic", "kind_of_order_is_decided_in_this_method": false}, "notes_on_the_results": {"notes": ["The gap of these bands, 0.23 eV, is well under HSE06's, 1.07, so their edges may be other states than the real ones, or have other shapes.", "The magnetic cell is twice as large as the crystal's primitive cell. That folds the bands, so the next band can be the same one, brought from another wavevector.", "The remaining notes are on the crystal's structure and ground state.", "The magnetic order is undecided, since the lowest states are too close to rank with confidence.", "A distortion to a lower symmetry shifts atoms by up to 0.03 Å, which is averaged out in the structure that is given.", "The ground state's band edges weren't searched for again with spin–orbit coupling, so its gap with that may be too wide."], "on_the_method": {"known_error": "We have no test on magnets or on bands as narrow as its electrons' and holes', whose masses depend strongly on the functional, and whose real carriers often hop as small polarons."}}, "run_times": {"this_property": ["r²SCAN+rVV10 single point with band energies, 5 runs (32 atoms, 64 k-points, spin-polarised): from 53 s (bands at 18 k-points) to 9.9 min (bands at 320 k-points) on 16 vCPUs, summing to 23 min.", "BoltzTraP2, band interpolation and Boltzmann transport (32 atoms, 12 bands, 90 irreducible k-points): 4 s on 4 vCPUs (Intel Xeon).", "Together these used 6.2 vCPU-hours."]}}